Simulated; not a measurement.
{"formula": "Sr3AgSbO6", "space_group": "R-3c", "property": "Seebeck coefficient against doping and temperature", "of": {"carriers": "electrons"}, "method": {"name": "Boltzmann equation at a constant relaxation time, on HSE06's bands with spin–orbit coupling, as our own script fitted them to its levels and r²SCAN's", "program": "The DFT code and BoltzTraP2 26.3.1", "known_error": "In our only tests with gaps over 1 eV in r²SCAN, on three oxides and TiCoSb, whose gaps reach 2.2 eV, it fell short of all 14 measured coefficients, typically by a third."}, "notes": ["BoltzTraP2 interpolated the bands from 124 k-points that symmetry leaves distinct, and misses further points near the edges by about 1 meV.", "Each mass is that of one parabolic band with as many electrons and the same conductivity or Seebeck coefficient.", "The values without an axis are for grains of all orientations side by side.", "While one sign of carrier conducts, the coefficient depends on how the relaxation time changes with energy, and not on its length. The second set of values has scattering in proportion to the density of states, which in doped crystals missed measurements by more, nearly always falling short, and sometimes had the wrong sign.", "The highest power factor is sought among the dopings of 10¹⁷ to 10²¹ per cm³ that give the coefficient the carriers' own sign, and leave the Fermi level within 0.5 eV of the gap.", "Doping only moves the Fermi level in the static crystal's bands, which is crude at 10²¹ per cm³. Phonon drag and polarons are left out, and whether the crystal can be so doped or so heated isn't calculated.", "The remaining notes are on the crystal's structure and ground state.", "r²SCAN puts Cu's and Ag's filled d levels too high, so such a compound's gap is typically 0.8 to 1.5 eV too narrow, and can close."], "caution": "Some of these results are doubtful; see the notes after them.", "structure": {"cell": {"a": 9.722, "c": 11.971}, "sites": [["Ag", "6a", 0, 0, 0.25], ["Sr", "18e", 0.348, 0, 0.25], ["Sb", "6b", 0, 0, 0], ["O", "36f", 0.0246, 0.1811, 0.4048]], "relaxed_in": "r²SCAN", "starting_structure": "a guess, made by putting other elements into another crystal's structure, and relaxing or resizing it with learned potentials"}, "values": {"net_doping_per_cm3": [1e+18, 1e+19, 1e+20, 1e+21], "seebeck_coefficient_microvolt_per_K": {"300 K": [-368, -181, -53, null], "600 K": [-458, -264, -100, null], "900 K": [-512, -316, -139, null]}, "seebeck_coefficient_with_scattering_by_density_of_states_microvolt_per_K": {"300 K": [-319, -140, -32, null], "600 K": [-409, -218, -66, null], "900 K": [-461, -266, -97, null]}, "seebeck_coefficient_by_axis_microvolt_per_K": {"a": {"300 K": [-368, -181, -53, null], "600 K": [-458, -264, -100, null], "900 K": [-512, -316, -139, null]}, "c": {"300 K": [-368, -181, -53, null], "600 K": [-459, -264, -101, null], "900 K": [-512, -316, -139, null]}}, "conductivity_over_relaxation_time_1e18_per_ohm_m_s": {"300 K": [0.074, 0.73, 6.9, null], "600 K": [0.071, 0.71, 6.8, null], "900 K": [0.069, 0.69, 6.6, null]}, "conductivity_over_relaxation_time_by_axis_1e18_per_ohm_m_s": {"a": {"300 K": [0.069, 0.68, 6.4, null], "600 K": [0.066, 0.66, 6.3, null], "900 K": [0.064, 0.64, 6.2, null]}, "c": {"300 K": [0.083, 0.83, 7.8, null], "600 K": [0.081, 0.8, 7.7, null], "900 K": [0.079, 0.78, 7.5, null]}}, "fermi_level_above_the_conduction_band_bottom_eV": {"300 K": [-0.04, 0.03, 0.2, null], "600 K": [-0.15, -0.02, 0.19, null], "900 K": [-0.27, -0.08, 0.17, null]}, "conductivity_mass_in_electron_masses": {"300 K": [0.38, 0.39, 0.41, null], "600 K": [0.4, 0.4, 0.42, null], "900 K": [0.41, 0.41, 0.43, null]}, "seebeck_mass_in_electron_masses": {"300 K": [0.38, 0.38, 0.39, null], "600 K": [0.38, 0.38, 0.39, null], "900 K": [0.39, 0.39, 0.39, null]}, "highest_power_factor_over_relaxation_time_1e10_W_per_m_K2_s": {"300 K": 2.5, "600 K": 7.1, "900 K": 13}, "doping_at_that_power_factor_per_cm3": {"300 K": 2e+19, "600 K": 6e+19, "900 K": 1e+20}, "seebeck_coefficient_at_that_power_factor_microvolt_per_K": {"300 K": -130, "600 K": -132, "900 K": -136}, "gap_of_these_bands_eV": 3.46}, "ground_state": {"method": "r²SCAN", "program": "dft", "energy_above_hull_meV_per_atom": 0, "magnetic_order": "none"}, "notes_on_the_results": {"notes": ["The bands are r²SCAN's, corrected by a fit to HSE06's own levels at 36 k-points. Near the edges the fit misses a point that is left out of it by about 2 meV, on average.", "The bands have a gap of 3.46 eV, against a gap of 2.42 eV in r²SCAN with spin–orbit coupling.", "Within 0.3 eV of their bottom, the conduction bands have minima at Γ (one valley).", "A null Seebeck coefficient at one doping is where the Fermi level would lie over 0.5 eV beyond the gap, which wasn't calculated."]}, "run_times": {"this_property": ["r²SCAN+SOC single point with band energies, 6 runs (22 atoms, 32 k-points): from 18 s (bands at 6 k-points) to 47 s (bands at 50 k-points) on 16 vCPUs (Intel Xeon), summing to 2.7 min.", "Gaussian-process model of a hybrid's correction to the bands, 3 runs: 1 to 2 s each on 4 vCPUs (Intel Xeon), summing to 5 s.", "HSE06+SOC single point with band energies, 5 runs (22 atoms, 3×3×3 k-mesh, bands at 6 k-points, light settings): 2.3 to 3.3 min each on 32 vCPUs (Intel Xeon), summing to 13 min.", "BoltzTraP2, band interpolation and Boltzmann transport (22 atoms, 11 bands, 124 irreducible k-points): 5 s on 4 vCPUs (Intel Xeon).", "BoltzTraP2, band interpolation and search for valleys (22 atoms, 11 bands, 124 irreducible k-points): 2 s on 4 vCPUs (Intel Xeon).", "Together these used 7.8 vCPU-hours."]}}